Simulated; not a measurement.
{"property": "how strain changes a hop's barrier", "host": "rutile SnO2", "formula": "SnO2", "defect": "Nb on a site of Sn paired with a vacancy of Sn", "symbol": "Nb_Sn–v_Sn", "method": "Plane-wave PAW DFT, in a supercell of 120 sites with one k-point away from Γ, Gaussian smearing of 0.01 eV and no symmetry, at 0 K and without vibrations, dispersion or spin–orbit coupling. The starts are the lowest form and the highest saddle of the lowest path for long-range travel that a search with elastic bands had found in r²SCAN, without strain and with an older build. That path keeps the vacancy within 4.7 Å of the guest. r²SCAN relaxed the atoms to 0.005 eV/Å without strain, and to 0.01 at each strain of the series. The saddle, to twice those forces, came from a minimum-mode search that tested its curvature and order once but not its ends, and was mostly followed by relaxations across that mode and our own Newton steps along it. HSE06 and PBEsol each moved the atoms again, without strain. Each method has its own lattice and elastic constants, and its cutoff's middle is 570 eV in r²SCAN, 510 eV in HSE06 and 510 eV in PBEsol. Each relaxed cell was searched for lower electronic states. A strained one starts from the unstrained structure and magnetic order, so another form may come lower under strain. Dipoles come from the stress less the perfect supercell's, averaged over the defect's own symmetry. Charged formation energies have Kumagai and Oba's correction, with r²SCAN's static permittivity and its slope in the strain. Their dipoles take the band edge's own slope, in place of the program's estimated offset. A barrier is a plain difference of energies.", "known_error": "This kind missed its check against measurements. The main methods missed five measured migration volumes, all small, by 93% of their mean size on average. Only one was in a host with a gap, germanium, where r²SCAN has the right sign but over twice the size. No saddle's anisotropy was checked. A migration volume can depend on the supercell's size, mostly in oxides and Ge. In r²SCAN a larger supercell changed 13 of 77 migration volumes by over 10% and 0.5 Å³, with a median of 19% among those. Ten of them were among the 32 in oxides, and two among the five in Ge.", "definitions": "Strain and stress are positive in tension. The conventional cell's a lies along x and its b in the plane of x and y, and tensors are listed as xx, yy, zz, yz, xz and xy. The elastic dipole is minus the formation energy's slope in the strain, with the atoms' chemical potentials fixed. The relaxation volume is that energy's slope in the pressure, where 1 Å³ is 6.24 meV/GPa. It's the crystal's change of volume at a fixed number of sites. An atom's listed neighbours are only its nearest, and may leave out bonds that are over about a tenth longer. So these volumes and the series leave out the new site that a vacancy's atom may take elsewhere, which its formation volume and enthalpy would include. A charged defect's values depend on where its electrons go, and have the Fermi level tied to the valence band's top unless they name the conduction band. Where a strain splits either edge, dipoles and slopes take its mean. The barrier is the saddle's energy over the lowest form's, which needn't lie beside it, and leaves out the defect's formation. The migration dipole is the saddle's less the mean over the lowest form's orientations, and a positive migration volume means that pressure raises the barrier. Under biaxial strain the crystal is a film on the named plane with a free face, and under uniaxial stress a bar along the named direction with free sides, both by linear elasticity. Slopes are for the printed orientation under each equivalent plane or direction. The series takes at each sign the one that lowers the energy most, as if the defect could turn, and does so for the form and the saddle separately, so it gives the easiest copy of this hop, which needn't be enough for long-range travel. The barrier's slopes hold only while a strain splits the lowest form's orientations by less than kT.", "notes": ["This charge needn't be the stable one at a given Fermi level.", "Without strain, one such path runs only along one line, or any equivalent one, and the search found none as low that spreads further."], "host_crystal": {"space_group": "P4_2/mnm", "a_b_c_Å": {"r²SCAN": [4.76, 4.76, 3.201], "HSE06": [4.755, 4.755, 3.188], "PBEsol": [4.769, 4.769, 3.212]}, "volume_per_atom_Å3": {"r²SCAN": 12.08, "HSE06": 12.01, "PBEsol": 12.18}, "bulk_modulus_GPa": {"r²SCAN": 203, "HSE06": 206, "PBEsol": 187}, "elastic_constants_in_r²SCAN_GPa": {"C11": 255, "C12": 174, "C13": 152, "C33": 437, "C44": 100, "C66": 205}, "band_gap_eV": {"r²SCAN": 1.78, "HSE06": 2.94, "PBEsol": 0.92}, "gap_under_pressure_meV_per_GPa": {"r²SCAN": 53.5, "HSE06": 55.0, "PBEsol": 53.6}}, "lowest_form": {"charge": -3, "net_spin_μB": 0, "structure_in_r²SCAN": {"point_group_within_0.1_Å": "mm2", "in_words": "One Nb has 2 O at 1.82 Å and 4 O at 2.05 to 2.17 Å, and lies 0.17 Å from a site of Sn, which in the perfect crystal has 6 neighbours at a mean 2.06 Å. A site of Sn, which in the perfect crystal has 6 neighbours at a mean 2.06 Å, is empty, with 6 O at 2.12 to 2.33 Å from its middle.", "nearest_atoms_Å": ["Nb 0.00 0.00 -1.51", "O -0.98 0.99 -0.35", "O 0.98 -0.99 -0.35", "O -1.45 -1.44 -1.70", "O 1.45 1.44 -1.70", "O 1.50 1.49 1.48", "O -1.50 -1.49 1.48", "O 0.91 -0.91 -3.26", "O -0.91 0.91 -3.26", "O 0.98 -0.99 3.23", "O -0.98 0.99 3.23"]}, "Bader_charges_and_volumes_in_r²SCAN": "Nb +2.86 e and 9.2 Å³; the perfect host's O -1.31 e and 13.2 Å³; the perfect host's Sn +2.63 e and 9.9 Å³", "elastic_dipole_eV": {"r²SCAN": [10.9, 10.9, 4.4, 0.0, 0.0, -0.8], "HSE06": [11.4, 11.4, 5.4, 0.0, 0.0, -0.5], "PBEsol": [9.4, 9.4, 3.4, 0.0, 0.0, -0.4]}, "relaxation_volume_Å3": {"r²SCAN": 7.7, "HSE06": 8.1, "PBEsol": 7.2}, "relaxation_volume_with_the_Fermi_level_at_the_conduction_band_Å3": {"r²SCAN": -18.0, "HSE06": -18.3, "PBEsol": -18.6}}, "saddle": {"charge": -3, "net_spin_μB": 0, "structure_in_r²SCAN": {"point_group_within_0.1_Å": "1", "in_words": "One Nb has 6 O at 1.81 to 2.13 Å, and lies 0.20 Å from a site of Sn, which in the perfect crystal has 6 neighbours at a mean 2.06 Å. One O has 1 Sn at 1.86 Å and 1 Nb at 1.87 Å, and lies 0.68 Å from a site of O, which in the perfect crystal has 3 neighbours at a mean 2.06 Å. One Sn lies between the sites, with 2 O at 1.86 to 1.93 Å and 1 O at 2.10 Å. A site of Sn, which in the perfect crystal has 6 neighbours at a mean 2.06 Å, is empty, with 4 O at 2.03 to 2.15 Å and 2 O at 2.42 to 2.43 Å from its middle. A site of Sn, which in the perfect crystal has 6 neighbours at a mean 2.06 Å, is empty, with 6 O at 1.91 to 2.32 Å from its middle. The host's other largest moves are O by 0.42 Å, O by 0.38 Å and O by 0.32 Å.", "nearest_atoms_Å": ["O 0.43 0.24 -0.51", "Sn -0.98 0.34 0.69", "Nb 1.08 -1.07 -1.68", "O 1.92 -2.02 -0.39", "O -2.21 0.35 -1.44", "O -2.58 0.50 1.75", "O 1.87 -1.90 -3.33", "O -0.54 2.19 1.58", "O -0.75 -2.09 1.38", "O -0.52 -2.33 -1.69", "O 2.54 0.39 -1.76", "O -2.93 2.90 -0.02", "O 2.41 0.55 1.50", "O 1.82 -1.95 3.18", "O 0.08 -0.08 -3.28", "O -0.21 0.02 3.10", "O -0.51 2.51 -1.71"]}, "Bader_charges_and_volumes_in_r²SCAN": "Nb +2.89 e and 8.9 Å³; O -1.14 e and 12.5 Å³; Sn +2.49 e and 12.1 Å³", "elastic_dipole_eV": {"r²SCAN": [18.2, 5.3, 2.2, 5.3, -12.1, -4.7], "HSE06": [19.7, 10.6, 4.9, 6.4, -12.0, -4.6], "PBEsol": [15.7, 3.4, 0.6, 4.5, -11.0, -4.7]}, "relaxation_volume_Å3": {"r²SCAN": 7.9, "HSE06": 10.4, "PBEsol": 6.9}, "relaxation_volume_with_the_Fermi_level_at_the_conduction_band_Å3": {"r²SCAN": -17.8, "HSE06": -16.0, "PBEsol": -18.8}}, "hop": {"largest_moves_between_its_ends": "Sn by (2.4, -2.4, 1.6) Å", "barrier_eV": {"r²SCAN": 3.86, "HSE06": 3.91, "PBEsol": 3.52}, "migration_dipole_eV": {"r²SCAN": [7.4, -5.5, -2.1, 5.3, -12.1, -4.7], "HSE06": [8.4, -0.8, -0.4, 6.4, -12.0, -4.6], "PBEsol": [6.4, -5.9, -2.7, 4.5, -11.0, -4.7]}, "migration_volume_Å3": {"r²SCAN": 0.3, "HSE06": 2.4, "PBEsol": -0.2}, "slopes_of_the_barrier": {"meV_per_%_of_biaxial_strain": {"(0 0 1)": {"r²SCAN": -34, "HSE06": -79, "PBEsol": -25}}, "meV_per_%_of_strain_under_uniaxial_stress": {"[1 0 0]": {"r²SCAN": -110, "HSE06": -89, "PBEsol": -104}, "[0 1 0]": {"r²SCAN": 96, "HSE06": 56, "PBEsol": 94}}}, "classical_rates_with_an_assumed_prefactor_of_1e13_per_s": {"at_400_°C": {"log10_of_hops_per_s": {"r²SCAN": -15.9, "HSE06": -16.3, "PBEsol": -13.4}, "factor_at_1_GPa_of_pressure": {"r²SCAN": 0.96, "HSE06": 0.77, "PBEsol": 1.0}, "range_of_the_methods_in_decades": 2.9}}}, "agreement_of_the_methods": "Each of the defect's volumes and slopes has 3 methods. Of the 8 that aren't close to zero, they differ on the sign of 1 (the migration volume), and their range is a median 26% of the largest size.", "series_in_r²SCAN": {"hydrostatic_pressure": {"volume_change_%": [-1.5, 0.0, 1.5], "pressure_GPa": [3.18, 0.0, -2.92], "lowest_form": {"mean_distance_from_Nb_to_its_2_nearest_O_Å": [1.814, 1.817, 1.819], "mean_distance_from_an_empty_site_of_Sn_to_its_neighbours_Å": [2.189, 2.219, 2.249]}, "saddle": {"mean_distance_from_Nb_to_its_3_nearest_O_Å": [1.896, 1.897, 1.896], "mean_distance_from_an_empty_site_of_Sn_to_its_neighbours_less_any_that_has_left_its_site_Å": [2.15, 2.172, 2.197]}, "barrier_eV": [3.85, 3.859, 3.833]}, "biaxial_strain_on_(0 0 1)": {"strain_%": [-2.0, -1.0, 0.0, 1.0, 2.0], "stress_GPa": [-6.9, -3.34, 0.0, 3.11, 6.0], "volume_change_per_unit_strain": 1.31, "lowest_form": {"mean_distance_from_Nb_to_its_2_nearest_O_Å": [1.815, 1.816, 1.817, 1.818, 1.819], "mean_distance_from_an_empty_site_of_Sn_to_its_neighbours_Å": [2.178, 2.199, 2.219, 2.238, 2.256]}, "saddle": {"mean_distance_from_Nb_to_its_3_nearest_O_Å": [1.9, 1.899, 1.897, 1.894, 1.888], "mean_distance_from_an_empty_site_of_Sn_to_its_neighbours_less_any_that_has_left_its_site_Å": [2.146, 2.159, 2.172, 2.188, 2.203]}, "barrier_eV": [3.818, 3.865, 3.859, 3.795, 3.679]}, "uniaxial_stress_along_[1 0 0]_unless_another_is_named": {"strain_%": [-1.0, 0.0, 1.0], "stress_GPa": [-1.27, 0.0, 1.29], "volume_change_per_unit_strain": 0.26, "lowest_form": {"mean_distance_from_Nb_to_its_2_nearest_O_Å": [1.816, 1.817, 1.817], "mean_distance_from_an_empty_site_of_Sn_to_its_neighbours_Å": [2.215, 2.219, 2.224]}, "saddle": {"direction": ["[0 1 0]", null, "[1 0 0]"], "mean_distance_from_Nb_to_its_3_nearest_O_Å": [1.898, 1.897, 1.897], "mean_distance_from_an_empty_site_of_Sn_to_its_neighbours_less_any_that_has_left_its_site_Å": [2.17, 2.172, 2.175]}, "barrier_eV": [3.752, 3.859, 3.746]}}, "run_times": ["r²SCAN relaxation and search for lower states of the perfect supercell, in the DFT code (120 atoms): 69 s on 8 vCPUs (AMD EPYC).", "r²SCAN relaxation and search for lower states, in the DFT code (119 atoms): 158 s on 8 vCPUs (AMD EPYC 9755).", "r²SCAN relaxations and searches for lower states under strain of the perfect supercell, in the DFT code, 4 runs (120 atoms): 148 to 257 s each on 8 vCPUs (AMD EPYC, Intel Xeon).", "r²SCAN relaxations and searches for lower states under strain, in the DFT code (119 atoms): 1,088 s on 8 vCPUs (AMD EPYC 9755).", "r²SCAN saddle search and search for lower states, in the DFT code (119 atoms): 660 s on 8 vCPUs (AMD EPYC 9755).", "r²SCAN saddle searches and searches for lower states under strain, in the DFT code (119 atoms): 1,436 s on 8 vCPUs (AMD EPYC 9755).", "HSE06 relaxation and search for lower states of the perfect supercell, in the DFT code (120 atoms): 27 s on one H200.", "HSE06 relaxation and search for lower states, in the DFT code (119 atoms): 29 s on one H100.", "HSE06 saddle search and search for lower states, in the DFT code (119 atoms): 28 s on one H100.", "PBEsol relaxation and search for lower states of the perfect supercell, in the DFT code (120 atoms): 44 s on 8 vCPUs (AMD EPYC).", "PBEsol relaxation and search for lower states, in the DFT code (119 atoms): 82 s on 8 vCPUs (AMD EPYC 9755).", "PBEsol saddle search and search for lower states, in the DFT code (119 atoms): 99 s on 8 vCPUs (AMD EPYC 9755)."]}